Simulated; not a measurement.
{"formula": "Zr2TiC2", "space_group": "C2/m", "property": "optical response and colour of a metal", "method": {"name": "r²SCAN", "program": "dft", "known_error": "In our tests on 21 metals, its reflectance near 633 nm missed the measured one by 4 percentage points in the median, but by 19 to 28 in copper, TiN and AuAl₂, and in an earlier test by 38 in VN."}, "notes": ["The spectrum is that of independent particles, without local fields or spin–orbit coupling. The free electrons' damping isn't calculated, but taken as 0.1 eV. The transitions between bands are smeared by 0.1 eV, and their lifetimes, which would smooth peaks and dips, are left out.", "A reflectance is a flat surface's at normal incidence, and the colour is that of its mirror reflection in daylight. They and ε are means over polarisations. The film is free-standing and has that mean ε, and the sunlight is AM1.5G. The sphere is far smaller than the wavelength, and a value for a range is a mean over photon energy.", "The lowest plasmon is taken as the first energy at which ε₁ rises through zero with an ε₂ under 2, or under 5 if that zero is sharp. The strongest peak of energy loss can lie far higher. Over 8 eV ε₁ often grazes zero, so the plasmon can be many eV wide, and another zero could have counted. Its energy hasn't been tested against measurement."], "values": {"unscreened_plasma_energy_of_free_electrons_eV": 3.15, "least_unscreened_plasma_energy_over_polarisations_eV": 2.27, "polarisation_of_plasmon_and_onset": "in the direction in which the crystal conducts best", "lowest_plasmon_eV": 19.07, "interband_onset_eV": null, "reflectance_percent": {"450 nm": 42, "550 nm": 40, "633 nm": 39, "650 nm": 40}, "permittivity_at_633_nm": {"ε1": 4.1, "ε2": 11}, "interband_ε2": {"0.5 eV": 34, "0.75 eV": 33, "1 eV": 29, "1.25 eV": 21, "1.5 eV": 17, "2 eV": 11, "3 eV": 12, "5 eV": 10}, "colour_CIELAB": {"L*": 69, "a*": 0, "b*": -2, "C*": 2}, "sunlight_absorbed_by_an_opaque_piece_percent": 52, "daylight_through_a_10_nm_film_percent": 35, "width_of_hyperbolic_range_eV": 0.0, "absorption_of_a_small_sphere_in_water_um2_per_um3": {"400 to 700 nm": 15, "700 to 1350 nm": 7.5}, "mean_interband_ε2_from_800_to_2500_nm": 27}, "structure": {"cell": {"a": 10.416, "b": 4.702, "c": 6.445, "beta": 112.71}, "sites": [["Zr", "4i", 0.0168, 0, 0.2513], ["Zr", "4i", 0.3315, 0, 0.9128], ["Ti", "4i", 0.3479, 0, 0.4032], ["C", "4i", 0.1717, 0, 0.091], ["C", "4i", 0.4962, 0, 0.7347]], "relaxed_in": "r²SCAN", "starting_structure": "a calculated one from the Alexandria database"}, "ground_state": {"method": "r²SCAN", "program": "dft", "energy_above_hull_meV_per_atom": 65, "magnetic_order": "none"}, "notes_on_the_results": {"notes": ["The free electrons' plasma energy is 3.15 eV (4.0 at 3° from a, 2.9 along b and 2.3 nearly perpendicular to the ab plane). The plasmon is given for light polarised in the direction in which the crystal conducts best. That polarisation's ε₁ first rises through zero at 1.49 eV, but with an ε₂ of 14 that is too damped to count as a plasmon. The lowest zero that is sharp, or has little loss, is the plasmon at 19.07 eV.", "For light polarised in the direction in which the crystal conducts best, the ε₂ of the transitions between bands is already over 1 at 0.3 eV, the lowest energy that is looked at, so no onset is given. A clear window, in which it stays under 1 just above the plasmon, is looked for only where the plasmon lies under 5 eV.", "At 633 nm, depending on the polarisation, the reflectance runs from 36 to 44%, a contrast of 7 points by the unrounded values.", "The absorption of a small sphere of it in water has no strong, clear peak between 0.5 and 5 eV, but rises to 44 μm² per μm³ by 5 eV. The sphere's plasmon needs ε₁ near −3.5 and a small ε₂.", "From 0.34 eV to 1.69 eV, ε₁ is negative for one polarisation and positive for another, and that is the widest of several such stretches. But to count as hyperbolic it has to be larger in size than ε₂ in both, and no such range is 0.05 eV wide. Within that stretch it comes nearest at 0.68 eV, where ε is −19 + 29i at 3° from a and 19 + 33i nearly perpendicular to the ab plane."]}, "run_times": {"this_property": ["r²SCAN single point with independent-particle optics (10 atoms, 480 k-points, 75 empty bands): 12 min on 16 vCPUs (AMD EPYC)."]}}